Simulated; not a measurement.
{"formula": "Cs2NaGaCl6", "space_group": "P-3m1", "property": "band gap", "method": {"name": "HSE06, without phonons or spin–orbit coupling, but for the values that name the coupling", "program": "dft"}, "caution": "The crystal's structure or ground state is in some doubt; see the notes after the results.", "values": {"band_gap_eV": 4.81, "gap_type": "direct", "valence_top_at": "Γ", "conduction_bottom_at": "Γ", "least_direct_gap_eV": 4.81, "band_gap_with_spin_orbit_eV": 4.81}, "structure": {"cell": {"a": 7.149, "c": 6.375}, "sites": [["Cs", "2d", "1/3", "2/3", 0.2546], ["Na", "1a", 0, 0, 0], ["Ga", "1b", 0, 0, 0.5], ["Cl", "6i", 0.1586, 0.8414, 0.714]], "relaxed_in": "r²SCAN+rVV10", "starting_structure": "a calculated one from the Alexandria database"}, "ground_state": {"method": "r²SCAN+rVV10", "program": "dft", "energy_above_hull_meV_per_atom": 21, "band_gap_eV": 3.89, "magnetic_order": "none"}, "notes_on_the_results": {"notes": ["Spin–orbit coupling doesn't change the gap in r²SCAN on this structure, and so is taken not to change HSE06's.", "The remaining notes are on the crystal's structure and ground state.", "Another structure of this formula, one from the Materials Project in space group Fm-3m, lies 15 meV per atom below the crystal."], "on_the_method": {"known_error": "In our tests on ten ionic halides to which it gave 4 to 6 eV, HSE06 was 1.1 to 2.6 eV narrower than the measured band gap."}}, "run_times": {"this_property": ["HSE06 single point with band energies (10 atoms, 3×3×3 k-mesh, bands at 4 k-points): 25 s on 16 vCPUs (Intel Xeon).", "r²SCAN single point, 2 runs (10 atoms): 9 s (48 k-points) and 17 s (162 k-points) on 4 vCPUs (Intel Xeon).", "r²SCAN single point with band energies, 2 runs (10 atoms, 48 k-points): 10 s (bands at 3 k-points) and 19 s (bands at 39 k-points) on 4 vCPUs (Intel Xeon).", "r²SCAN+SOC single point with band energies (10 atoms, 48 k-points, with a search for the band edges over many further k-points): 15 s on 16 vCPUs (Intel Xeon).", "Together these used 14 vCPU-minutes.", "Of these, the runs added for a study of the band edges with spin–orbit coupling (methods run: r²SCAN, r²SCAN+SOC) used 7.7 vCPU-minutes.", "A calculation may also rest on runs that weren't added for it."]}}